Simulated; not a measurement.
{"formula": "CdBeS2", "space_group": "Pna2_1", "property": "point defect", "of": {"defect": "Cl on S's site", "site": ["S", "4a", 0.0502, 0.596, 0.6592]}, "method": {"name": "HSE06 supercell at one k-point, with the atoms held where r²SCAN left them after a search in PBEsol, and corrected for its size", "program": "VASP 6.6.1, with our DFT code for the band gap and the permittivities, and pydefect 0.10.1 for the correction"}, "notes": ["Only the nearest neighbours are listed, so longer bonds may be left out.", "The remaining notes are on the crystal's structure and ground state.", "The gap in r²SCAN is typically 20 to 30% too narrow, by our tests."], "caution": "Some of these results are doubtful; see the notes after them.", "values": {"host_band_gap_eV": 3.6, "stable_charges": null, "transition_levels": [{"charges": "+1/-1", "above_valence_band_eV": null, "below_conduction_band_eV": null}]}, "structure": {"cell": {"a": 6.443, "b": 7.657, "c": 6.196}, "sites": [["Cd", "4a", 0.0892, 0.1223, 0], ["Be", "4a", 0.0707, 0.6257, 0.0008], ["S", "4a", 0.0502, 0.596, 0.6592], ["S", "4a", 0.1111, 0.1543, 0.5927]], "relaxed_in": "r²SCAN", "starting_structure": "a calculated one from the Alexandria database"}, "ground_state": {"method": "r²SCAN", "program": "our DFT code", "energy_above_hull_meV_per_atom": 31, "magnetic_order": "none"}, "notes_on_the_results": {"notes": ["Charges from +1 to −1 were calculated, in a supercell of 64 atoms whose images lie 11.8 Å apart. There, at one mean-value k-point, away from Γ, VASP relaxed 13 defect structures with PBEsol, and then, with r²SCAN, the best at each charge that the defect held. A relaxation stops, often at its first step in the second functional, once it is predicted to gain under 4 meV more in the first or 8 meV in the second, and that gain is counted. One that runs out of steps may have up to 50 meV left. The size correction (after Kumagai and Oba) uses a static permittivity of 8.5 to 9.1 by axis. Of two sites it is on the one that is lowest at a charge of +1, by 0.01 eV in PBEsol. Its other charges were started only there, and on another site its levels may differ.", "VASP then ran HSE06 on four of the defect's structures and on the perfect cell, with the atoms held. Those are the states that were stable in r²SCAN or might become so, and the hybrid hasn't tested any other charge. The valence-band top is the perfect cell's highest level, moved by r²SCAN's step from its k-point to the true top, and the gap of 3.6 eV is HSE06's by our DFT code.", "As the Fermi level rises through the gap, the defect's charge seems to go from +1 to −1. (+1/−1) isn't settled: at a charge of 0, the study in r²SCAN, with self-interaction taken out, traps its electron, and the hybrid binds it less than that study does, and by under 0.6 eV if at all, on a structure from that study. Whatever that state's energy, the charges +1 and −1 cross 3.18 eV above the valence-band top and 0.42 eV below the conduction-band bottom, so the donor level is at least that deep. The charge of −1 may not be stable at all, since the state at a charge of 0 may lie lower.", "Counting from the valence-band top, the study from r²SCAN's energies, in the same gap, has (+1/0) at 3.05 eV; (0/−1) at 3.22 eV. That study's energy at a charge of 0 isn't plain r²SCAN's, whose self-interaction tends to spread a carrier. The trapped electron's energy is taken from its orbital, as calculated in the same structure without that carrier. Not all of that study's levels are settled.", "At a charge of +1, it has 2 Be at 2.20 to 2.28 Å and 2 Cd at 2.80 to 2.86 Å, where S had 2 Be at 2.12 Å and 2 Cd at 2.53 Å. At a charge of −1, it has 2 Be at 2.11 Å and 1 Cd at 2.87 Å, where S had 2 Be at 2.12 Å and 2 Cd at 2.53 Å (of which 1 Cd is now 3.17 Å away), and lies 0.9 Å off the site.", "With self-interaction taken out, the study in r²SCAN traps an electron 0.55 eV from the conduction-band bottom, at a charge of 0. Methods can differ by half an eV or more on such a carrier, even on one structure.", "These further numbers aren't settled. A state at a charge of 0 isn't counted, since a carrier is bound less than in r²SCAN with its self-interaction taken out. If it is counted, then by HSE06's own states, at +1, 0 and −1, the metastable (+1/0) lies 0.24 eV below the conduction-band bottom.", "HSE06 often makes so wide a gap too narrow, by a few tenths of an eV or, in the widest, by over 2 eV, so levels may lie further from one edge or both than is given, and one just inside the true gap may be missed."], "on_the_method": {"known_error": "Twenty donors' levels were 0.13 eV from measured ones on average, but the eight deeper than 0.1 eV were 0.3 off and the worst 1.2."}}, "run_times": {"this_property": ["Our DFT code, r²SCAN single point (16 atoms, 36 k-points): 12 s on 4 vCPUs (AMD EPYC).", "Our DFT code, HSE06 single point (16 atoms, 3×3×3 k-mesh): 41 s on 16 vCPUs (AMD EPYC).", "Our DFT code, r²SCAN single point with band energies (16 atoms, 64 k-points, bands at 4 k-points): 17 s on 4 vCPUs (AMD EPYC).", "Our DFT code, r²SCAN DFPT Γ-point phonons, permittivity and Born charges with their ground state (16 atoms, 36 k-points, further k-points of its own for the field's response): 2.8 min on 4 vCPUs (Intel Xeon 6975P-C).", "pydefect, finite-size charge corrections, 18 runs: 2 to 3 s each on 4 vCPUs, summing to 39 s.", "Its runs, timed or not, include those on the perfect crystal, and the semilocal search for the defect's structures."]}}